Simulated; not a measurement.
{"step": "C2H5* → CH3CH* + H*", "face": "η₂-CuAl(001)", "about": "Part of a network of reactions for the thermal atomic layer deposition of CuAl on itself. The slab was cut from the crystal at rev-vdW-DF2's lattice (a = 12.064, b = 4.085, c = 6.914 Å), and is 11.3 Å thick, with its lowest 70% of atoms held and Al and Cu outermost. That cell is monoclinic, with β = 124.9°. In rev-vdW-DF2 it had the lowest surface energy of 43 endings of 6 low-index faces that aren't polar, each in its smallest cell, at chemical potentials midway between those of the film's equilibria with its two neighbouring solids. In rev-vdW-DF2's tests of this slab with Cl, CO and an adatom, a finer k-mesh than the energies' moved an energy of adsorption by up to 0.02 eV (1.6%), a wider cell (where the site was the same) by 0.01 eV (1.1%), and more held layers by 0.05 eV (3.6%), where the percentages are of those energies' mean size. The film is taken to be this form of the crystal, though it may grow in another, or be amorphous.", "method": "Plane-wave PAW DFT in our DFT code. rev-vdW-DF2 made the structures and vibrations, from starts that learned potentials proposed, and r²SCAN+rVV10, optB88-vdW and RPBE are single points on those structures. optB88-vdW is close kin to rev-vdW-DF2, so their agreement shows little, and RPBE has no dispersion, so it binds large fragments too weakly. A star marks what is adsorbed. Each fragment is alone in its cell on a clean face, where a film that grows is crowded and rough. Energies are electronic, with no zero-point energy unless they say so. The slab is Al60Cu55, with its lowest 80 atoms held, in a cell of 1.23 nm² by 27.5 Å, with a dipole correction. Its k-mesh is 2×2 shifted for structures and 3×3 shifted for energies, which are extrapolated from a Gaussian smearing of 0.2 eV. Each energy had a search for lower electronic states. rev-vdW-DF2's also tested for a magnet, and the other methods have spin only where it found one. Wavenumbers are with the slab held still, so by the reduced mass the stretch of a bond to one of its atoms is too low, by up to about half where that atom is much the lighter. Reactants and products are each at their lowest found, and apart, from runs that aren't among those timed here. Atoms count as bonded within 1.22 times the sum of their covalent radii plus 0.1 Å, and hollows of different stacking aren't told apart.", "search": "The learned potential PET-MAD began 18 scans and 40 guesses with the bonds half made, and refined the lowest, which it also tried at 24 other places. Another learned potential climbed from 32 copies of the lowest tops. DFT tried 3 of the lowest paths, and a lower one may exist. Moves between sites and conformers are taken to be faster than the step. One calculator jumped between all these structures, which is the likely cause of any warning on its trajectory's energy.", "known_errors": ["Against 15 barriers of small molecules on Ru, Rh, Ir and NiAl, derived from measurements (three are those of functionals that match molecular beams, one of them RPBE), the mean absolute error was 0.41 eV (46% of the mean size) in rev-vdW-DF2, 0.50 (55%) in r²SCAN+rVV10, 0.35 (39%) in optB88-vdW and 0.16 (18%) in RPBE. On average rev-vdW-DF2 put the 7 from the gas 0.56 eV (77%) too low, the 5 splittings on the surface 0.29 eV (31%) too low and the 3 recombinations 0.28 eV (22%) too high. In rev-vdW-DF2, 29 differences between them of over 0.2 eV (0.87 on average) were 58% off, and 86% had the right sign. So rev-vdW-DF2 missed our pass mark (0.2 eV and 25%, with differences under 50% off and 85% right in sign). RPBE met it. Trends between faces are barely tested. No measured case had a halogen, a precursor or a large ligand, or was on Mo or a silicide.", "A random 162 steps were searched again on PET-MAD alone, about three times as hard and from another seed. In rev-vdW-DF2 its top was over 0.1 eV lower (about 14% of a typical barrier) in 24, and that much higher in 11. Only 10 of the lower ones were converged saddles that lead to the products, and those were at most 0.5 eV lower.", "As a test of the program alone, VASP made r²SCAN+rVV10 single points on the same structures for 1099 steps of smaller fragments without spin. Its barriers differed from our DFT code's by a mean 0.004 eV (0.6% of their mean size), and by at most 0.03."], "outcome": "The top is a saddle that was converged on DFT's forces, with a negative curvature along its mode. DFT relaxations from its two sides gave the structures before and after it. Those could stop at 0.05 eV/Å, so either may be a shelf and no true minimum.", "top_above_the_reactants_eV": {"rev-vdW-DF2": 1.71, "r²SCAN+rVV10": 1.84, "optB88-vdW": 1.75, "RPBE": 1.8, "range": "0.13 eV, 7% of their mean size (0.13 eV without RPBE)"}, "reaction_energy_eV": {"rev-vdW-DF2": 0.54, "r²SCAN+rVV10": 0.73, "optB88-vdW": 0.44, "RPBE": 0.64, "range": "0.29 eV, 49% of their mean size (0.29 eV without RPBE)", "signs": "agree"}, "rates": {"about": "By transition-state theory, at kT/h over the highest in free energy of the top and the two sides, with no tunnelling, diffusion or count of equivalent paths. Where two fragments meet, a constant is per site, and is to be multiplied by both coverages. The adsorbate's atoms vibrate harmonically on a rigid slab, with imaginary modes and those under 50 cm⁻¹ raised to that, which understates the entropy of what is loosely bound.", "°C": [200, 300, 400], "forward": {"rev-vdW-DF2_zero_point_change_to_the_top_eV": -0.18, "rev-vdW-DF2_prefactor_over_the_top_at_300_°C_per_s": "2.0e+12", "log10_rate_constant_per_s": {"rev-vdW-DF2": [-4.1, -1.2, 0.8], "r²SCAN+rVV10": [-5.5, -2.4, -0.1], "optB88-vdW": [-4.5, -1.5, 0.6], "RPBE": [-5.0, -1.9, 0.2], "range": [1.4, 1.2, 0.9], "range_without_RPBE": [1.4, 1.2, 0.9]}}, "backward": {"rev-vdW-DF2_zero_point_change_to_the_top_eV": -0.04, "rev-vdW-DF2_prefactor_over_the_top_at_300_°C_per_s": "8.8e+12", "log10_rate_constant_per_s": {"rev-vdW-DF2": [0.9, 3.0, 4.5], "r²SCAN+rVV10": [1.5, 3.5, 4.9], "optB88-vdW": [-0.6, 1.8, 3.5], "RPBE": [1.0, 3.2, 4.6], "range": [2.1, 1.7, 1.4], "range_without_RPBE": [2.1, 1.7, 1.4]}}}, "in_rev-vdW-DF2": {"apart": {"C2H5*": "C to 1 Al", "CH3CH*": "C to 2 Al", "H*": "H to 1 Al"}, "along_the_path": {"before": {"eV_against_the_top_on_the_structures_mesh": -1.69, "parting_C1–H3_Å": 1.1, "bonded": "C to 1 Al"}, "top": {"eV_against_the_top_on_the_structures_mesh": 0.0, "parting_C1–H3_Å": 1.65, "bonded": "C to 2 Al; H to 1 Al and 1 Cu"}, "after": {"eV_against_the_top_on_the_structures_mesh": -0.8, "parting_C1–H3_Å": 3.68, "bonded": "C to 2 Al; H to 1 Al and 1 Cu"}}, "at_the_top": {"bonds_to_the_slab_Å": {"C1–Al(s)": [2.12, 2.18], "H3–Al(s)": [1.78], "H3–Cu(s)": [1.82]}, "own_bonds_Å": {"C1–H2": 1.11, "C1–C4": 1.52, "C4–H5": 1.1, "C4–H6": 1.1, "C4–H7": 1.1}, "bader_charge_e": -1.21, "bader_charges_e": {"C1": -0.98, "H2": 0.01, "H3": -0.23, "C4": 0.02, "H5": 0.0, "H6": 0.0, "H7": -0.03}, "work_function_eV": {"clean": 4.09, "with_it": 4.02}, "d_band_centre_of_the_bonded_atoms_when_clean_eV": -3.45, "largest_move_of_a_slab_atom_Å": 0.52, "wavenumbers_cm-1": "1124i 102 131 200 252 298 397 652 821 948 975 1001 1173 1303 1344 1416 1424 2883 2893 2940 2958", "structure_Å": "C1 0.00 0.00 1.70; H2 1.01 -0.24 2.09; H3 1.00 1.25 1.27; C4 -0.98 0.17 2.85; H5 -0.80 1.11 3.41; H6 -0.91 -0.66 3.58; H7 -2.02 0.20 2.49; Al(s) -0.35 1.47 0.12; Al(s) -0.15 -1.59 0.31; Cu(s) 2.13 1.94 0.03"}}, "run_times": ["a search for a fragment's poses with the learned potential PET-MAD (122 atoms): 212 s on 16 vCPUs (AMD EPYC).", "a search for a step's saddles with the learned potential PET-MAD (122 atoms): 3,110 s on 16 vCPUs (Intel Xeon).", "rev-vdW-DF2 search for a saddle and its ends in our DFT code, with the learned potential PET-MAD choosing the steps (122 atoms): 1,444 s on 16 vCPUs (AMD EPYC).", "rev-vdW-DF2 relaxation of a slab in our DFT code (115 atoms): 109 s on 16 vCPUs (Intel Xeon).", "rev-vdW-DF2 single point on a slab in our DFT code, with a search for lower electronic states, 3 runs (115 to 122 atoms): 61 to 696 s each on 16 vCPUs (Intel Xeon).", "r²SCAN+rVV10 single point on a slab in our DFT code, with a search for lower electronic states, 2 runs (115 to 122 atoms): 171 to 274 s each on 16 vCPUs (AMD EPYC, Intel Xeon).", "optB88-vdW single point on a slab in our DFT code, with a search for lower electronic states, 2 runs (115 to 122 atoms): 155 to 266 s each on 16 vCPUs (Intel Xeon).", "RPBE single point on a slab in our DFT code, with a search for lower electronic states, 2 runs (115 to 122 atoms): 43 to 45 s each on 16 vCPUs (AMD EPYC).", "searches for saddles and their ends with a learned potential, and not DFT (122 atoms): 17 s on one shared H100.", "rev-vdW-DF2 force constants of an adsorbate by finite differences in our DFT code, 2 runs (122 atoms): 438 to 608 s each on 16 vCPUs (AMD EPYC, Intel Xeon)."]}